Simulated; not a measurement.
{"formula": "KBa4Bi3O", "space_group": "I4/mcm", "property": "band gap under pressure", "method": {"name": "r²SCAN+rVV10, from cells of slightly less and more volume with the shape and atoms relaxed, at 0 K", "program": "dft", "known_error": "In our tests of r²SCAN on nine mostly stiff crystals without moments, the gap's dE/d ln V was on average 1.0 eV from the measured one and its dE/dP 7 meV per GPa, though a soft crystal's error per GPa can be many times that."}, "notes": ["The slopes leave out spin–orbit coupling, which can change them.", "The remaining notes are on the crystal's structure and ground state.", "Without spin–orbit coupling, the gap in r²SCAN+rVV10 of a compound of Pb, Bi or Po can be far wider than the real one, as it is in PbTe and Bi₂Te₃.", "With spin–orbit coupling a gap in r²SCAN+rVV10 is usually too narrow, so it needn't be nearer the real one than the gap without."], "caution": "Some of these results are doubtful; see the notes after them.", "values": {"gap_slope_with_pressure_meV_per_GPa": 32.9, "gap_slope_with_log_volume_eV": -0.89, "least_direct_gap_slope_with_log_volume_eV": -0.46, "hydrostatic_bulk_modulus_GPa": 27.0}, "structure": {"cell": {"a": 8.984, "c": 16.712}, "sites": [["K", "4c", 0, 0, 0], ["Ba", "16l", 0.1563, 0.6563, 0.1555], ["Bi", "4a", 0, 0, 0.25], ["Bi", "8h", 0.3794, 0.8794, 0], ["O", "4b", 0, 0.5, 0.25]], "relaxed_in": "r²SCAN+rVV10", "starting_structure": "a measured one from the Crystallography Open Database"}, "ground_state": {"method": "r²SCAN+rVV10", "program": "dft", "energy_above_hull_meV_per_atom": 0, "band_gap_eV": 1.06, "band_gap_with_spin_orbit_eV": 0.85, "magnetic_order": "none"}, "notes_on_the_results": {"notes": ["With 2% less and more volume (steps of 0.02 in ln V), and the shape and atoms relaxed, the pressure changes by +0.56 and −0.52 GPa, which is a bulk modulus of 27.0 GPa. Each 1% of volume changes a by 0.34% and c by 0.32%.", "The r²SCAN+rVV10 gap changes by +18 meV when squeezed and by −18 meV when stretched, so dE/d ln V is −0.89 eV and dE/dP is 32.9 meV per GPa.", "The least direct gap changes by +8 meV when squeezed and by −10 meV when stretched, so its dE/d ln V is −0.46 eV and its dE/dP is 17.1 meV per GPa.", "A slope of under 1 eV in the volume is within the method's error, so even its sign is unsure."]}, "run_times": {"this_property": ["r²SCAN+rVV10 relaxation in a fixed cell, 5 runs (18 atoms, 75 k-points): from 11 s (1 step) to 25 s (4 steps) on 16 vCPUs (AMD EPYC), summing to 96 s.", "r²SCAN+rVV10 single point with band energies, 3 runs (18 atoms, 16 k-points, bands at 18 k-points): 9 to 11 s each on 16 vCPUs (AMD EPYC), summing to 31 s.", "Together these used 34 vCPU-minutes."]}}